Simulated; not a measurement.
{"formula": "Fe6Ga2Al", "space_group": "C2/m", "property": "orbital make-up of the electronic states", "method": {"name": "r²SCAN, with Löwdin's projections of the states", "program": "our DFT code", "known_error": "In our tests on 61 crystals, our DFT code and VASP agreed within 0.05 eV on a centre and 1 point on a share nine times in ten, but another choice of orbitals often changes a share by 10 to 60% of itself, and typically moves a centre by 0.1 eV, or by 0.3 for an early metal's d and 0.7 for a metal's p."}, "notes": ["Our DFT code projects the states on free atoms' orbitals, made orthogonal by Löwdin's method, and our own script averages over energy, so counts and shares are approximate.", "A shell's centre is the mean energy of the middle 80% of its filled states, over all its element's atoms, and its marks are the means around their 10% and 90% points. Its count includes its share of the bonds, so a formally empty shell has one too.", "Energies are from the Fermi level, and states are counted down to −12 eV, or −17 for Ga 4s, Ga 4p and Al 3p. A shell may have gaps between its marks, so its centre is a mean and needn't be a level. Weight in a distant band can pull a mark far out, and the centre too.", "Densities of states are of both spins, and are converged to about 5%, except beside narrow peaks and in dips. Those at the Fermi level are averaged over about 0.1 eV, so beside a steep edge they take in its tail.", "The rest of the states lies in shells that aren't named, such as most elements' outer s, or in no orbital, as between the atoms. Most metals' empty p shells aren't projected on, so their neighbours' counts and shares take in part of that weight.", "The remaining notes are on the crystal's structure and ground state.", "r²SCAN puts the magnetic metals Cr, Fe and Co too low in energy beside many of their compounds, so one that has been made can seem unstable, most of all where that element is among its competing phases.", "r²SCAN can give a metal moments that are too large, or that the real one lacks, and can choose the wrong order."], "structure": {"cell": {"a": 4.493, "b": 13.126, "c": 4.317, "beta": 117.72}, "sites": [["Fe", "4i", 0.3528, 0, 0.1753], ["Fe", "8j", 0.1578, 0.3318, 0.3321], ["Ga", "4g", 0, 0.1601, 0], ["Al", "2c", 0, 0, 0.5]], "relaxed_in": "r²SCAN", "starting_structure": "a calculated one from the Alexandria database"}, "values": {"filled_shells": {"Fe 3d": {"electrons_per_atom": 6.8, "centre_eV": -2.68, "lower_mark_eV": -4.6, "upper_mark_eV": -1.0}, "Ga 4s": {"electrons_per_atom": 1.2, "centre_eV": -7.48, "lower_mark_eV": -9.8, "upper_mark_eV": -2.9}, "Ga 4p": {"electrons_per_atom": 2.7, "centre_eV": -3.89, "lower_mark_eV": -7.3, "upper_mark_eV": -1.1}, "Al 3p": {"electrons_per_atom": 2.5, "centre_eV": -3.98, "lower_mark_eV": -8.1, "upper_mark_eV": -1.0}}, "states_at_the_fermi_level_per_eV_per_atom": 0.32, "mean_states_per_eV_per_atom_in_ranges_from_the_fermi_level": {"−1.5 to 0 eV": 0.76, "−0.3 to 0 eV": 0.34, "0 to 0.3 eV": 0.37, "0 to 1.5 eV": 0.59}, "shares_at_the_fermi_level_percent": {"Fe 3d": 64, "Ga 4p": 14, "Al 3p": 6, "Ga 4s": 3, "the rest": 12}, "states_at_the_fermi_level_per_eV_per_atom_of_its_element": {"Fe 3d": 0.31, "Ga 4s": 0.05, "Ga 4p": 0.2, "Al 3p": 0.18}}, "ground_state": {"method": "r²SCAN", "program": "our DFT code", "energy_above_hull_meV_per_atom": 35, "magnetic_order": "ferromagnetic"}, "notes_on_the_results": {"notes": ["Within 1.5 eV of the Fermi level the density of states, per eV and atom and averaged over about 0.1 eV, is highest (1.51) at the lower end of that range. Within 1.5 eV of the Fermi level it is lowest (0.32) at −0.05 eV."]}, "run_times": {"this_property": ["Our DFT code, r²SCAN single point with density of states (9 atoms, 9×9×9 k-mesh, 17×17×17 k-mesh for the density of states, spin-polarised): 1.9 min on 16 vCPUs (AMD EPYC)."]}}